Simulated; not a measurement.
{"formula": "CsHg(NO3)Cl2", "space_group": "P6_3/mmc", "property": "infrared spectrum", "method": {"name": "r²SCAN, from the harmonic vibrations at Γ and the Born charges", "program": "dft", "known_error": "In our tests of r²SCAN on 200 measured infrared and Raman lines of 41 crystals, half of the frequencies were within 1.6% and nine in ten within 7%, soft ones worst, but no intensity was compared with a measurement."}, "notes": ["Only a few kinds of bond are examined in naming a mode's motion, so it may also stretch others.", "The lines are at their harmonic, transverse frequencies. Stability away from Γ wasn't calculated. Intensities are areas, averaged over directions and for a mole of the formula as it's written. A relative one has the largest as 100, and is null where symmetry forbids the line. Brackets give the direction of the field that is absorbed. Only the main shares of the kinetic energy are given.", "The values leave out spin–orbit coupling.", "The remaining notes are on the crystal's structure and ground state.", "The gap in r²SCAN is typically 20 to 30% too narrow, by our tests."], "caution": "Some of these results are doubtful; see the notes after them.", "structure": {"cell": {"a": 5.934, "c": 11.501}, "sites": [["Cs", "2a", 0, 0, 0], ["Hg", "2c", "1/3", "2/3", 0.25], ["N", "2d", "1/3", "2/3", 0.75], ["Cl", "4f", "1/3", "2/3", 0.0494], ["O", "6h", 0.7889, 0.5778, 0.25]], "relaxed_in": "r²SCAN", "starting_structure": "a calculated one from the Open Quantum Materials Database"}, "values": {"infrared_active_lines": 9, "strongest_line_cm-1": 1349, "its_intensity_km_per_mol": 1709, "total_intensity_km_per_mol": 2083, "highest_polar_longitudinal_frequency_cm-1": 1383, "lines": [{"frequency_cm-1": 13, "symmetry": "A2u (∥ c)", "relative_intensity": 1, "raman_active": false, "kinetic_energy": "Cs 70%"}, {"frequency_cm-1": 28, "symmetry": "E2u", "relative_intensity": null, "raman_active": false, "kinetic_energy": "Cs 69%, Cl 31%"}, {"frequency_cm-1": 35, "symmetry": "E2g", "relative_intensity": null, "raman_active": true, "kinetic_energy": "Hg 99%"}, {"frequency_cm-1": 36, "symmetry": "B1g", "relative_intensity": null, "raman_active": false, "kinetic_energy": "Hg 70%, Cl 23%"}, {"frequency_cm-1": 37, "symmetry": "B2u", "relative_intensity": null, "raman_active": false, "kinetic_energy": "Cs 100%"}, {"frequency_cm-1": 45, "symmetry": "E1u (⊥ c)", "relative_intensity": 4, "raman_active": false, "kinetic_energy": "Hg 51%, O 25%"}, {"frequency_cm-1": 52, "symmetry": "E2g", "relative_intensity": null, "raman_active": true, "kinetic_energy": "O 76%, N 21%", "motion": "shifts NO₃ groups"}, {"frequency_cm-1": 61, "symmetry": "E1u (⊥ c)", "relative_intensity": 5, "raman_active": false, "kinetic_energy": "Cs 43%, O 40%"}, {"frequency_cm-1": 75, "symmetry": "A2g", "relative_intensity": null, "raman_active": false, "kinetic_energy": "O 100%", "motion": "turns NO₃ groups"}, {"frequency_cm-1": 75, "symmetry": "B1u", "relative_intensity": null, "raman_active": false, "kinetic_energy": "O 100%", "motion": "turns NO₃ groups"}, {"frequency_cm-1": 85, "symmetry": "A2u (∥ c)", "relative_intensity": 0, "raman_active": false, "kinetic_energy": "O 57%, Hg 20%, N 17%", "motion": "shifts NO₃ groups"}, {"frequency_cm-1": 90, "symmetry": "B1g", "relative_intensity": null, "raman_active": false, "kinetic_energy": "O 72%, N 21%", "motion": "shifts NO₃ groups"}, {"frequency_cm-1": 106, "symmetry": "E2u", "relative_intensity": null, "raman_active": false, "kinetic_energy": "O 45%, Cl 38%, Cs 16%"}, {"frequency_cm-1": 114, "symmetry": "E1g", "relative_intensity": null, "raman_active": true, "kinetic_energy": "O 94%", "motion": "turns NO₃ groups"}, {"frequency_cm-1": 122, "symmetry": "E2u", "relative_intensity": null, "raman_active": false, "kinetic_energy": "O 55%, Cl 31%"}, {"frequency_cm-1": 129, "symmetry": "E1g", "relative_intensity": null, "raman_active": true, "kinetic_energy": "Cl 94%"}, {"frequency_cm-1": 130, "symmetry": "E1u (⊥ c)", "relative_intensity": 3, "raman_active": false, "kinetic_energy": "Cl 80%, Cs 16%"}, {"frequency_cm-1": 145, "symmetry": "E2g", "relative_intensity": null, "raman_active": true, "kinetic_energy": "Cl 97%"}, {"frequency_cm-1": 312, "symmetry": "B2u", "relative_intensity": null, "raman_active": false, "kinetic_energy": "Cl 100%", "motion": "stretches Hg–Cl"}, {"frequency_cm-1": 312, "symmetry": "A1g", "relative_intensity": null, "raman_active": true, "kinetic_energy": "Cl 100%", "motion": "stretches Hg–Cl"}, {"frequency_cm-1": 357, "symmetry": "A2u (∥ c)", "relative_intensity": 6, "raman_active": false, "kinetic_energy": "Cl 75%, Hg 25%", "motion": "stretches Hg–Cl"}, {"frequency_cm-1": 370, "symmetry": "B1g", "relative_intensity": null, "raman_active": false, "kinetic_energy": "Cl 75%, Hg 25%", "motion": "stretches Hg–Cl"}, {"frequency_cm-1": 715, "symmetry": "E2g", "relative_intensity": null, "raman_active": true, "kinetic_energy": "O 94%", "motion": "bends NO₃ groups"}, {"frequency_cm-1": 715, "symmetry": "E1u (⊥ c)", "relative_intensity": 0, "raman_active": false, "kinetic_energy": "O 94%", "motion": "bends NO₃ groups"}, {"frequency_cm-1": 823, "symmetry": "A2u (∥ c)", "relative_intensity": 1, "raman_active": false, "kinetic_energy": "N 77%, O 23%", "motion": "bends NO₃ groups"}, {"frequency_cm-1": 823, "symmetry": "B1g", "relative_intensity": null, "raman_active": false, "kinetic_energy": "N 77%, O 23%", "motion": "bends NO₃ groups"}, {"frequency_cm-1": 1066, "symmetry": "B2u", "relative_intensity": null, "raman_active": false, "kinetic_energy": "O 100%", "motion": "stretches N–O symmetrically"}, {"frequency_cm-1": 1066, "symmetry": "A1g", "relative_intensity": null, "raman_active": true, "kinetic_energy": "O 100%", "motion": "stretches N–O symmetrically"}, {"frequency_cm-1": 1349, "symmetry": "E1u (⊥ c)", "relative_intensity": 100, "raman_active": false, "kinetic_energy": "N 72%, O 28%", "motion": "stretches N–O antisymmetrically"}, {"frequency_cm-1": 1350, "symmetry": "E2g", "relative_intensity": null, "raman_active": true, "kinetic_energy": "N 72%, O 28%", "motion": "stretches N–O antisymmetrically"}]}, "ground_state": {"method": "r²SCAN", "program": "dft", "energy_above_hull_meV_per_atom": 0, "magnetic_order": "none"}, "notes_on_the_results": {"notes": ["By symmetry, the optical modes are 2A1g + 2E1g + 5E2g, seen in Raman spectra alone; 4A2u + 5E1u, seen in infrared spectra alone; and A2g + 4B1g + B1u + 3B2u + 3E2u, seen in neither.", "The Born charges, as means over directions and each element's atoms, are 1.36 for Cs, 1.86 for Hg, 1.81 for N, −0.82 for Cl and −1.13 for O. A line's dipole needn't follow from the mean Born charges, since their principal values run from 1.61 to 2.37 for Hg, from 0.19 to 2.62 for N, from −1.17 to −0.65 for Cl and from −1.94 to −0.45 for O.", "The polar mode at 13 cm⁻¹ is so soft that a small error in the forces would move it far.", "The lowest vibration at Γ, at 13 cm⁻¹, is too near zero to tell whether the crystal would distort."]}, "run_times": {"this_property": ["r²SCAN DFPT Γ-point phonons, permittivity and Born charges with their ground state (16 atoms, 32 k-points, further k-points of its own for the field's response): 32 s on 16 vCPUs (AMD EPYC)."]}}